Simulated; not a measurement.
{"material": "amorphous Be₀.₉Ga₀.₁O₁.₀₅ on GaN", "family": "amorphous insulators on GaN and silicon carbide", "design": {"channel": "GaN", "host": "Be", "guest": "Ga", "share": 0.1, "nitrogen": 0}, "what": "one periodic stack of amorphous Be₀.₉Ga₀.₁O₁.₀₅ and GaN(0001), with two interfaces", "formula": "Be68Ga128H18N120O89", "method": "Quenched from the melt with the learned potential PET-MAD, and partly relaxed in r²SCAN with the channel's inner planes held. The barriers use this stack's line-up, HSE06 edges for the channel, and dielectric-dependent PBE0 edges for the vibrating glass. The channel is two mirrored halves, whose backs are capped with hydrogen and face each other across a gap.", "check_against_measurements": {"summary": "Barriers for holes were compared with 18 photoemission values from three groups, mostly of simple oxides on GaN. A change of insulator within one group's values was 0.63 eV off, against 1.03 eV for predicting no change, but among the metal oxides alone it was hardly better than predicting no change. Barriers for electrons failed the same check (1.6 eV off, no better than no change), and oxynitrides, the interface's own dipole and the other properties are unchecked.", "properties": {"barrier for holes": {"bar": "missed, with an error in a change of 0.63 eV, where 0.5 was allowed and predicting no change gives 1.03", "least_change_taken_as_resolved": "0.65 eV"}}, "failed": {"barrier for electrons": "an error in a change of 1.63 eV, against a bar of 0.50 and 1.60 for predicting no change"}}, "known_limit": "Against 12 measured cases on GaN and SiC, ten of this method's conduction edges were within about 0.8 eV, as often high as low. MgO's was about 3 eV too low, and that of an oxide of Al and Ti 1.5 eV too high. So a change in the barrier for electrons between insulators was no better than predicting none.", "caveats": ["By our own rule, a cell is partly crystallised if its cations' strongest Bragg peak is over half a perfect crystal's. Glassy ones have 0.15 to 0.4 of it, and some lie between.", "The hybrid's gaps of these glasses can miss those of real films by about 2 eV either way. Silica's is 9.9 eV against a measured 8.9 (Afanas'ev and Stesmans, 2000), and MgO's barriers on GaN are 2.3 eV for holes and 0.1 for electrons, against a measured 1.2 and 2.8 (Supardan and colleagues, 2019)."], "quench_ps": 15.0, "partly_crystallised": false, "strongest_bragg_peak_of_the_cations": 0.142, "barriers_ev": {"electrons": 2.746, "holes": 1.545}, "r2scan_gap_at_one_k_point_ev": 1.955, "largest_force_left_ev_angstrom": 0.042, "structure_from_learned_potential": {"lattice_angstrom": [[9.567, 5.524, 0.0], [-9.567, 5.524, 0.0], [0.0, 0.0, 45.137]], "sites_fractional": [["Ga", 0.006, 0.5017, 0.6169], ["Ga", 0.1676, 0.8316, 0.6204], ["Ga", 0.0111, 0.0039, 0.6217], ["Ga", 0.1724, 0.3296, 0.6226], ["Ga", 0.3366, 0.6672, 0.6183], ["Ga", 0.3439, 0.1643, 0.6253], ["Ga", 0.5021, 0.4971, 0.6226], ["Ga", 0.6626, 0.8303, 0.6185], ["Ga", 0.5012, 0.9974, 0.619], ["Ga", 0.672, 0.3413, 0.621], ["Ga", 0.8372, 0.6789, 0.6227], ["Ga", 0.8344, 0.1729, 0.6252], ["N", 0.1709, 0.6685, 0.6049], ["N", 0.3339, 0.999, 0.6075], ["N", 0.1782, 0.1676, 0.6076], ["N", 0.3363, 0.4983, 0.6078], ["N", 0.5003, 0.8335, 0.6042], ["N", 0.5015, 0.3307, 0.6079], ["N", 0.6663, 0.6625, 0.6069], ["N", 0.8375, 0.0044, 0.6105], ["N", 0.6707, 0.1713, 0.6083], ["N", 0.8386, 0.5091, 0.6074], ["N", 0.0035, 0.8357, 0.6067], ["N", 0.0034, 0.3286, 0.6079], ["Ga", 0.1676, 0.6677, 0.5627], ["Ga", 0.3328, 0.0006, 0.5642], ["Ga", 0.1691, 0.1668, 0.5646], ["Ga", 0.3338, 0.4991, 0.5642], ["Ga", 0.4997, 0.8332, 0.5623], ["Ga", 0.4991, 0.3322, 0.5645], ["Ga", 0.6665, 0.665, 0.5639], ["Ga", 0.8347, 0.0017, 0.5651], ["Ga", 0.6681, 0.1678, 0.5644], ["Ga", 0.8334, 0.5019, 0.564], ["Ga", 0.0, 0.8332, 0.5639], ["Ga", 0.0005, 0.3312, 0.5642], ["N", 0.0, 0.5, 0.5499], ["N", 0.1667, 0.8333, 0.5499], ["N", 0.0, 0.0, 0.5499], ["N", 0.1667, 0.3333, 0.5499], ["N", 0.3333, 0.6667, 0.5499], ["N", 0.3333, 0.1667, 0.5499], ["N", 0.5, 0.5, 0.5499], ["N", 0.6667, 0.8333, 0.5499], ["N", 0.5, 0.0, 0.5499], ["N", 0.6667, 0.3333, 0.5499], ["N", 0.8333, 0.6667, 0.5499], ["N", 0.8333, 0.1667, 0.5499], ["Ga", 0.0, 0.5, 0.5065], ["Ga", 0.1667, 0.8333, 0.5065], ["Ga", 0.0, 0.0, 0.5065], ["Ga", 0.1667, 0.3333, 0.5065], ["Ga", 0.3333, 0.6667, 0.5065], ["Ga", 0.3333, 0.1667, 0.5065], ["Ga", 0.5, 0.5, 0.5065], ["Ga", 0.6667, 0.8333, 0.5065], ["Ga", 0.5, 0.0, 0.5065], ["Ga", 0.6667, 0.3333, 0.5065], ["Ga", 0.8333, 0.6667, 0.5065], ["Ga", 0.8333, 0.1667, 0.5065], ["N", 0.1667, 0.6667, 0.4923], ["N", 0.3333, 1.0, 0.4923], ["N", 0.1667, 0.1667, 0.4923], ["N", 0.3333, 0.5, 0.4923], ["N", 0.5, 0.8333, 0.4923], ["N", 0.5, 0.3333, 0.4923], ["N", 0.6667, 0.6667, 0.4923], ["N", 0.8333, 1.0, 0.4923], ["N", 0.6667, 0.1667, 0.4923], ["N", 0.8333, 0.5, 0.4923], ["N", 0.0, 0.8333, 0.4923], ["N", 1.0, 0.3333, 0.4923], ["Ga", 0.1667, 0.6667, 0.449], ["Ga", 0.3333, 1.0, 0.449], ["Ga", 0.1667, 0.1667, 0.449], ["Ga", 0.3333, 0.5, 0.449], ["Ga", 0.5, 0.8333, 0.449], ["Ga", 0.5, 0.3333, 0.449], ["Ga", 0.6667, 0.6667, 0.449], ["Ga", 0.8333, 1.0, 0.449], ["Ga", 0.6667, 0.1667, 0.449], ["Ga", 0.8333, 0.5, 0.449], ["Ga", 0.0, 0.8333, 0.449], ["Ga", 1.0, 0.3333, 0.449], ["N", 0.0, 0.5, 0.4348], ["N", 0.1667, 0.8333, 0.4348], ["N", 0.0, 0.0, 0.4348], ["N", 0.1667, 0.3333, 0.4348], ["N", 0.3333, 0.6667, 0.4348], ["N", 0.3333, 0.1667, 0.4348], ["N", 0.5, 0.5, 0.4348], ["N", 0.6667, 0.8333, 0.4348], ["N", 0.5, 0.0, 0.4348], ["N", 0.6667, 0.3333, 0.4348], ["N", 0.8333, 0.6667, 0.4348], ["N", 0.8333, 0.1667, 0.4348], ["Ga", 0.0, 0.5, 0.3915], ["Ga", 0.1667, 0.8333, 0.3915], ["Ga", 0.0, 0.0, 0.3915], ["Ga", 0.1667, 0.3333, 0.3915], ["Ga", 0.3333, 0.6667, 0.3915], ["Ga", 0.3333, 0.1667, 0.3915], ["Ga", 0.5, 0.5, 0.3915], ["Ga", 0.6667, 0.8333, 0.3915], ["Ga", 0.5, 0.0, 0.3915], ["Ga", 0.6667, 0.3333, 0.3915], ["Ga", 0.8333, 0.6667, 0.3915], ["Ga", 0.8333, 0.1667, 0.3915], ["N", 0.1667, 0.6667, 0.3773], ["N", 0.3333, 1.0, 0.3773], ["N", 0.1667, 0.1667, 0.3773], ["N", 0.3333, 0.5, 0.3773], ["N", 0.5, 0.8333, 0.3773], ["N", 0.5, 0.3333, 0.3773], ["N", 0.6667, 0.6667, 0.3773], ["N", 0.8333, 1.0, 0.3773], ["N", 0.6667, 0.1667, 0.3773], ["N", 0.8333, 0.5, 0.3773], ["N", 0.0, 0.8333, 0.3773], ["N", 1.0, 0.3333, 0.3773], ["H", 0.3333, 1.0, 0.3547], ["H", 0.1667, 0.1667, 0.3547], ["H", 0.3333, 0.5, 0.3547], ["H", 0.5, 0.8333, 0.3547], ["H", 0.6667, 0.6667, 0.3547], ["H", 0.6667, 0.1667, 0.3547], ["H", 0.8333, 0.5, 0.3547], ["H", 0.0, 0.8333, 0.3547], ["H", 1.0, 0.3333, 0.3547], ["Ga", 0.0028, 0.4916, 0.0008], ["Ga", 0.1664, 0.8269, 0.9999], ["Ga", 0.0064, 0.006, 0.0015], ["Ga", 0.1695, 0.3286, 0.9985], ["Ga", 0.3321, 0.6565, 0.9985], ["Ga", 0.3367, 0.1592, 0.0006], ["Ga", 0.4967, 0.4957, 0.0009], ["Ga", 0.6672, 0.8375, 0.0025], ["Ga", 0.5049, 1.0, 0.0018], ["Ga", 0.672, 0.3351, 0.9992], ["Ga", 0.8327, 0.6722, 0.0001], ["Ga", 0.8335, 0.1631, 0.9994], ["N", 0.1677, 0.6624, 0.0134], ["N", 0.3323, 0.9919, 0.0145], ["N", 0.1751, 0.1675, 0.0148], ["N", 0.3317, 0.4944, 0.015], ["N", 0.4946, 0.8269, 0.0145], ["N", 0.5032, 0.3306, 0.0138], ["N", 0.6634, 0.6647, 0.0142], ["N", 0.8382, 0.0015, 0.0152], ["N", 0.6707, 0.1701, 0.0148], ["N", 0.8384, 0.5043, 0.0126], ["N", 0.0036, 0.8348, 0.014], ["N", 0.0023, 0.3251, 0.0147], ["Ga", 0.1674, 0.6663, 0.0571], ["Ga", 0.3329, 0.9989, 0.0577], ["Ga", 0.1683, 0.1678, 0.0577], ["Ga", 0.3326, 0.4991, 0.0576], ["Ga", 0.4983, 0.8317, 0.0577], ["Ga", 0.5006, 0.3329, 0.0573], ["Ga", 0.6661, 0.666, 0.0577], ["Ga", 0.8345, 0.0011, 0.058], ["Ga", 0.6678, 0.1679, 0.0576], ["Ga", 0.834, 0.5006, 0.0569], ["Ga", 0.0008, 0.8337, 0.0575], ["Ga", 0.0006, 0.3315, 0.0575], ["N", 0.0, 0.5, 0.0717], ["N", 0.1667, 0.8333, 0.0717], ["N", 0.0, 0.0, 0.0717], ["N", 0.1667, 0.3333, 0.0717], ["N", 0.3333, 0.6667, 0.0717], ["N", 0.3333, 0.1667, 0.0717], ["N", 0.5, 0.5, 0.0717], ["N", 0.6667, 0.8333, 0.0717], ["N", 0.5, 0.0, 0.0717], ["N", 0.6667, 0.3333, 0.0717], ["N", 0.8333, 0.6667, 0.0717], ["N", 0.8333, 0.1667, 0.0717], ["Ga", 0.0, 0.5, 0.1151], ["Ga", 0.1667, 0.8333, 0.1151], ["Ga", 0.0, 0.0, 0.1151], ["Ga", 0.1667, 0.3333, 0.1151], ["Ga", 0.3333, 0.6667, 0.1151], ["Ga", 0.3333, 0.1667, 0.1151], ["Ga", 0.5, 0.5, 0.1151], ["Ga", 0.6667, 0.8333, 0.1151], ["Ga", 0.5, 0.0, 0.1151], ["Ga", 0.6667, 0.3333, 0.1151], ["Ga", 0.8333, 0.6667, 0.1151], ["Ga", 0.8333, 0.1667, 0.1151], ["N", 0.1667, 0.6667, 0.1293], ["N", 0.3333, 1.0, 0.1293], ["N", 0.1667, 0.1667, 0.1293], ["N", 0.3333, 0.5, 0.1293], ["N", 0.5, 0.8333, 0.1293], ["N", 0.5, 0.3333, 0.1293], ["N", 0.6667, 0.6667, 0.1293], ["N", 0.8333, 1.0, 0.1293], ["N", 0.6667, 0.1667, 0.1293], ["N", 0.8333, 0.5, 0.1293], ["N", 0.0, 0.8333, 0.1293], ["N", 1.0, 0.3333, 0.1293], ["Ga", 0.1667, 0.6667, 0.1726], ["Ga", 0.3333, 1.0, 0.1726], ["Ga", 0.1667, 0.1667, 0.1726], ["Ga", 0.3333, 0.5, 0.1726], ["Ga", 0.5, 0.8333, 0.1726], ["Ga", 0.5, 0.3333, 0.1726], ["Ga", 0.6667, 0.6667, 0.1726], ["Ga", 0.8333, 1.0, 0.1726], ["Ga", 0.6667, 0.1667, 0.1726], ["Ga", 0.8333, 0.5, 0.1726], ["Ga", 0.0, 0.8333, 0.1726], ["Ga", 1.0, 0.3333, 0.1726], ["N", 0.0, 0.5, 0.1868], ["N", 0.1667, 0.8333, 0.1868], ["N", 0.0, 0.0, 0.1868], ["N", 0.1667, 0.3333, 0.1868], ["N", 0.3333, 0.6667, 0.1868], ["N", 0.3333, 0.1667, 0.1868], ["N", 0.5, 0.5, 0.1868], ["N", 0.6667, 0.8333, 0.1868], ["N", 0.5, 0.0, 0.1868], ["N", 0.6667, 0.3333, 0.1868], ["N", 0.8333, 0.6667, 0.1868], ["N", 0.8333, 0.1667, 0.1868], ["Ga", 0.0, 0.5, 0.2302], ["Ga", 0.1667, 0.8333, 0.2302], ["Ga", 0.0, 0.0, 0.2302], ["Ga", 0.1667, 0.3333, 0.2302], ["Ga", 0.3333, 0.6667, 0.2302], ["Ga", 0.3333, 0.1667, 0.2302], ["Ga", 0.5, 0.5, 0.2302], ["Ga", 0.6667, 0.8333, 0.2302], ["Ga", 0.5, 0.0, 0.2302], ["Ga", 0.6667, 0.3333, 0.2302], ["Ga", 0.8333, 0.6667, 0.2302], ["Ga", 0.8333, 0.1667, 0.2302], ["N", 0.1667, 0.6667, 0.2443], ["N", 0.3333, 1.0, 0.2443], ["N", 0.1667, 0.1667, 0.2443], ["N", 0.3333, 0.5, 0.2443], ["N", 0.5, 0.8333, 0.2443], ["N", 0.5, 0.3333, 0.2443], ["N", 0.6667, 0.6667, 0.2443], ["N", 0.8333, 1.0, 0.2443], ["N", 0.6667, 0.1667, 0.2443], ["N", 0.8333, 0.5, 0.2443], ["N", 0.0, 0.8333, 0.2443], ["N", 1.0, 0.3333, 0.2443], ["H", 0.3333, 1.0, 0.2669], ["H", 0.1667, 0.1667, 0.2669], ["H", 0.3333, 0.5, 0.2669], ["H", 0.5, 0.8333, 0.2669], ["H", 0.6667, 0.6667, 0.2669], ["H", 0.6667, 0.1667, 0.2669], ["H", 0.8333, 0.5, 0.2669], ["H", 0.0, 0.8333, 0.2669], ["H", 1.0, 0.3333, 0.2669], ["O", 0.1013, 0.5278, 0.7545], ["Be", 0.7559, 0.0236, 0.7568], ["O", 0.1445, 0.7881, 0.6602], ["O", 0.9101, 0.3046, 0.7925], ["Be", 0.6695, 0.6488, 0.7559], ["Be", 0.2314, 0.8933, 0.7476], ["Ga", 0.7621, 0.4802, 0.7363], ["O", 0.3741, 0.9093, 0.7525], ["Be", 0.785, 0.321, 0.8558], ["O", 0.698, 0.3884, 0.6615], ["O", 0.8716, 0.974, 0.7519], ["O", 0.8339, 0.738, 0.9612], ["O", 0.7356, 0.5162, 0.9075], ["O", 0.672, 0.3692, 0.9579], ["Be", 0.2739, 0.1068, 0.7822], ["O", 0.3329, 0.518, 0.7019], ["O", 0.0252, 0.1971, 0.8297], ["Be", 0.9155, 0.868, 0.8423], ["O", 0.6899, 0.2743, 0.7546], ["O", 0.0484, 0.0324, 0.9607], ["O", 0.6787, 0.8757, 0.9629], ["O", 0.7706, 0.0366, 0.7945], ["Be", 0.2114, 0.0118, 0.8447], ["Be", 0.5018, 0.7509, 0.8489], ["Be", 0.4165, 0.521, 0.7292], ["Be", 0.6796, 0.1727, 0.7302], ["Be", 0.969, 0.7645, 0.7362], ["Ga", 0.8612, 0.402, 0.6771], ["Be", 0.9609, 0.2073, 0.8649], ["O", 0.2176, 0.123, 0.8139], ["O", 0.8126, 0.6925, 0.7406], ["Be", 0.0439, 0.615, 0.7743], ["O", 0.1364, 0.6267, 0.9163], ["Be", 0.6397, 0.9785, 0.8158], ["Be", 0.3219, 0.4631, 0.9451], ["O", 0.3329, 0.4628, 0.9098], ["Be", 0.8467, 0.8602, 0.7269], ["Ga", 0.0729, 0.3686, 0.7715], ["Ga", 0.0136, 0.8633, 0.9457], ["O", 0.2518, 0.9573, 0.7081], ["O", 0.7086, 0.5585, 0.8234], ["Ga", 0.8017, 0.7027, 0.8984], ["O", 0.3217, 0.6812, 0.6588], ["Be", 0.4793, 0.9562, 0.8983], ["Be", 0.2263, 0.2671, 0.7347], ["Be", 0.6119, 0.38, 0.8304], ["O", 0.0809, 0.7333, 0.7466], ["O", 0.8549, 0.364, 0.9182], ["O", 0.6757, 0.3294, 0.8047], ["O", 0.8265, 0.2183, 0.6673], ["O", 0.1437, 0.8125, 0.9573], ["O", 0.165, 0.1469, 0.9075], ["O", 0.2017, 0.3077, 0.6624], ["Be", 0.4897, 0.826, 0.6689], ["O", 0.6107, 0.5027, 0.7736], ["Be", 0.8241, 0.9151, 0.7877], ["Be", 0.7573, 0.0264, 0.8639], ["O", 0.6112, 0.4291, 0.7134], ["O", 0.8977, 0.0569, 0.88], ["O", 0.295, 0.5938, 0.9591], ["Be", 0.2212, 0.3775, 0.886], ["Be", 0.7662, 0.4257, 0.9286], ["O", 0.361, 0.3865, 0.7471], ["Be", 0.4433, 0.466, 0.844], ["O", 0.5532, 0.0831, 0.7107], ["O", 0.9756, 0.1282, 0.6984], ["O", 0.9961, 0.8839, 0.7128], ["O", 0.909, 0.4911, 0.7131], ["Be", 0.1083, 0.1588, 0.6808], ["Be", 0.8931, 0.3104, 0.9458], ["O", 0.5508, 0.513, 0.8736], ["O", 0.2553, 0.9072, 0.8358], ["Be", 0.1477, 0.0076, 0.7252], ["O", 0.3473, 0.9246, 0.9189], ["O", 0.4841, 0.7106, 0.8827], ["O", 0.4661, 0.4691, 0.96], ["O", 0.429, 0.2157, 0.7737], ["Be", 0.8783, 0.1825, 0.8146], ["Be", 0.9552, 0.1235, 0.7332], ["O", 0.5229, 0.6243, 0.8301], ["O", 0.0135, 0.4492, 0.9616], ["O", 0.1321, 0.6606, 0.804], ["Be", 0.7243, 0.7815, 0.9483], ["O", 0.3445, 0.7408, 0.8386], ["Be", 0.6188, 0.617, 0.8039], ["Be", 0.5562, 0.7597, 0.7668], ["Be", 0.4968, 0.077, 0.6792], ["Be", 0.661, 0.6255, 0.8489], ["Be", 0.0199, 0.0174, 0.8879], ["O", 0.9115, 0.4662, 0.8593], ["O", 0.6416, 0.9062, 0.8449], ["Be", 0.4427, 0.8866, 0.7794], ["O", 0.811, 0.1616, 0.9587], ["O", 0.5251, 0.0134, 0.9616], ["O", 0.808, 0.1476, 0.7293], ["Be", 0.1507, 0.5548, 0.9453], ["O", 0.5447, 0.6584, 0.7393], ["O", 0.6097, 0.9545, 0.9124], ["O", 0.604, 0.9081, 0.7485], ["Be", 0.6564, 0.0015, 0.9467], ["Be", 0.414, 0.9356, 0.8379], ["Be", 0.3126, 0.1911, 0.8946], ["O", 0.6043, 0.788, 0.6568], ["O", 0.8647, 0.5181, 0.7744], ["Be", 0.4656, 0.3666, 0.7653], ["Be", 0.1659, 0.3366, 0.8293], ["O", 0.4643, 0.8025, 0.7039], ["Be", 0.3266, 0.24, 0.8362], ["O", 0.7955, 0.7533, 0.8604], ["Be", 0.9759, 0.8748, 0.6774], ["O", 0.4049, 0.1482, 0.6661], ["O", 0.2184, 0.1627, 0.7088], ["Be", 0.0553, 0.0663, 0.8236], ["O", 0.6289, 0.3113, 0.8618], ["Be", 0.2092, 0.7586, 0.8296], ["Ga", 0.2805, 0.6224, 0.8047], ["Be", 0.3262, 0.655, 0.696], ["Be", 0.5925, 0.8013, 0.7201], ["Be", 0.4688, 0.5718, 0.8935], ["Be", 0.3046, 0.1031, 0.6925], ["O", 0.2064, 0.4345, 0.8026], ["O", 0.0621, 0.9825, 0.8559], ["O", 0.4226, 0.7345, 0.7817], ["O", 0.974, 0.8595, 0.9071], ["Be", 0.4074, 0.0251, 0.9463], ["O", 0.5017, 0.9692, 0.6588], ["Be", 0.0741, 0.5955, 0.7267], ["Be", 0.4838, 0.9297, 0.7277], ["O", 0.069, 0.3471, 0.8835], ["Be", 0.597, 0.8136, 0.9035], ["O", 0.9289, 0.9274, 0.8112], ["O", 0.1815, 0.9997, 0.7585], ["O", 0.8092, 0.1869, 0.8495], ["Be", 0.5999, 0.4094, 0.8871], ["O", 0.0263, 0.5075, 0.6574], ["Ga", 0.4925, 0.3275, 0.9458], ["O", 0.3729, 0.1439, 0.96], ["Be", 0.5922, 0.4197, 0.6804], ["O", 0.2779, 0.3632, 0.8535], ["O", 0.4682, 0.2852, 0.9068], ["O", 0.4883, 0.0231, 0.8677], ["O", 0.1902, 0.3111, 0.9576], ["O", 0.8387, 0.7553, 0.6614], ["Be", 0.5723, 0.2348, 0.7792], ["O", 0.6845, 0.7557, 0.7838], ["O", 0.1889, 0.6746, 0.7018], ["Ga", 0.0051, 0.4735, 0.8917], ["Be", 0.8551, 0.1515, 0.6952], ["Be", 0.7186, 0.7799, 0.6744], ["O", 0.6724, 0.7375, 0.9173], ["O", 0.4637, 0.3585, 0.8253], ["Be", 0.4901, 0.1616, 0.866], ["Be", 0.7354, 0.4988, 0.7945], ["O", 0.488, 0.4596, 0.6635], ["O", 0.7335, 0.8399, 0.7047], ["Be", 0.2148, 0.7858, 0.9266], ["O", 0.5061, 0.9832, 0.8073], ["Be", 0.2039, 0.8221, 0.6916], ["Be", 0.8051, 0.3504, 0.7826], ["O", 0.3365, 0.1465, 0.863], ["Be", 0.1591, 0.6484, 0.6667], ["Be", 0.1368, 0.1691, 0.9409], ["O", 0.0658, 0.0156, 0.661], ["Be", 0.3401, 0.4297, 0.6763], ["O", 0.089, 0.2401, 0.7492]]}, "structure_after_r2scan": {"lattice_angstrom": [[9.567, 5.524, 0.0], [-9.567, 5.524, 0.0], [0.0, 0.0, 45.137]], "sites_fractional": [["Ga", 0.0043, 0.504, 0.6173], ["Ga", 0.1664, 0.8342, 0.6205], ["Ga", 0.0092, 0.007, 0.622], ["Ga", 0.1705, 0.3317, 0.6226], ["Ga", 0.3347, 0.6696, 0.6188], ["Ga", 0.3422, 0.1663, 0.6252], ["Ga", 0.4998, 0.4993, 0.6225], ["Ga", 0.6609, 0.8327, 0.6189], ["Ga", 0.5004, 0.0004, 0.619], ["Ga", 0.67, 0.3442, 0.6212], ["Ga", 0.8356, 0.6822, 0.6234], ["Ga", 0.8327, 0.1763, 0.6254], ["N", 0.1691, 0.6706, 0.605], ["N", 0.3329, 0.0013, 0.6074], ["N", 0.1771, 0.1699, 0.6077], ["N", 0.3345, 0.5008, 0.6079], ["N", 0.4988, 0.8357, 0.6043], ["N", 0.5, 0.3332, 0.6078], ["N", 0.6651, 0.6652, 0.6072], ["N", 0.8356, 0.0071, 0.6105], ["N", 0.6696, 0.1745, 0.6083], ["N", 0.8373, 0.5118, 0.6076], ["N", 0.002, 0.8385, 0.6069], ["N", 0.002, 0.3313, 0.608], ["Ga", 0.1675, 0.6679, 0.5629], ["Ga", 0.3327, 0.0007, 0.5643], ["Ga", 0.1691, 0.1671, 0.5648], ["Ga", 0.3336, 0.4995, 0.5644], ["Ga", 0.4995, 0.8335, 0.5625], ["Ga", 0.499, 0.3324, 0.5646], ["Ga", 0.6665, 0.6653, 0.5642], ["Ga", 0.8345, 0.0022, 0.5653], ["Ga", 0.668, 0.1682, 0.5646], ["Ga", 0.8333, 0.5024, 0.5642], ["Ga", 0.9998, 0.8334, 0.5642], ["Ga", 0.0003, 0.3316, 0.5645], ["N", 0.0, 0.5, 0.5499], ["N", 0.1667, 0.8333, 0.5499], ["N", 0.0, 0.0, 0.5499], ["N", 0.1667, 0.3333, 0.5499], ["N", 0.3333, 0.6667, 0.5499], ["N", 0.3333, 0.1667, 0.5499], ["N", 0.5, 0.5, 0.5499], ["N", 0.6667, 0.8333, 0.5499], ["N", 0.5, 0.0, 0.5499], ["N", 0.6667, 0.3333, 0.5499], ["N", 0.8333, 0.6667, 0.5499], ["N", 0.8333, 0.1667, 0.5499], ["Ga", 0.0, 0.5, 0.5065], ["Ga", 0.1667, 0.8333, 0.5065], ["Ga", 0.0, 0.0, 0.5065], ["Ga", 0.1667, 0.3333, 0.5065], ["Ga", 0.3333, 0.6667, 0.5065], ["Ga", 0.3333, 0.1667, 0.5065], ["Ga", 0.5, 0.5, 0.5065], ["Ga", 0.6667, 0.8333, 0.5065], ["Ga", 0.5, 0.0, 0.5065], ["Ga", 0.6667, 0.3333, 0.5065], ["Ga", 0.8333, 0.6667, 0.5065], ["Ga", 0.8333, 0.1667, 0.5065], ["N", 0.1667, 0.6667, 0.4923], ["N", 0.3333, 1.0, 0.4923], ["N", 0.1667, 0.1667, 0.4923], ["N", 0.3333, 0.5, 0.4923], ["N", 0.5, 0.8333, 0.4923], ["N", 0.5, 0.3333, 0.4923], ["N", 0.6667, 0.6667, 0.4923], ["N", 0.8333, 1.0, 0.4923], ["N", 0.6667, 0.1667, 0.4923], ["N", 0.8333, 0.5, 0.4923], ["N", 0.0, 0.8333, 0.4923], ["N", 1.0, 0.3333, 0.4923], ["Ga", 0.1667, 0.6667, 0.449], ["Ga", 0.3333, 1.0, 0.449], ["Ga", 0.1667, 0.1667, 0.449], ["Ga", 0.3333, 0.5, 0.449], ["Ga", 0.5, 0.8333, 0.449], ["Ga", 0.5, 0.3333, 0.449], ["Ga", 0.6667, 0.6667, 0.449], ["Ga", 0.8333, 1.0, 0.449], ["Ga", 0.6667, 0.1667, 0.449], ["Ga", 0.8333, 0.5, 0.449], ["Ga", 0.0, 0.8333, 0.449], ["Ga", 1.0, 0.3333, 0.449], ["N", 0.0, 0.5, 0.4348], ["N", 0.1667, 0.8333, 0.4348], ["N", 0.0, 0.0, 0.4348], ["N", 0.1667, 0.3333, 0.4348], ["N", 0.3333, 0.6667, 0.4348], ["N", 0.3333, 0.1667, 0.4348], ["N", 0.5, 0.5, 0.4348], ["N", 0.6667, 0.8333, 0.4348], ["N", 0.5, 0.0, 0.4348], ["N", 0.6667, 0.3333, 0.4348], ["N", 0.8333, 0.6667, 0.4348], ["N", 0.8333, 0.1667, 0.4348], ["Ga", 0.0, 0.5, 0.3915], ["Ga", 0.1667, 0.8333, 0.3915], ["Ga", 0.0, 0.0, 0.3915], ["Ga", 0.1667, 0.3333, 0.3915], ["Ga", 0.3333, 0.6667, 0.3915], ["Ga", 0.3333, 0.1667, 0.3915], ["Ga", 0.5, 0.5, 0.3915], ["Ga", 0.6667, 0.8333, 0.3915], ["Ga", 0.5, 0.0, 0.3915], ["Ga", 0.6667, 0.3333, 0.3915], ["Ga", 0.8333, 0.6667, 0.3915], ["Ga", 0.8333, 0.1667, 0.3915], ["N", 0.1667, 0.6667, 0.3773], ["N", 0.3333, 1.0, 0.3773], ["N", 0.1667, 0.1667, 0.3773], ["N", 0.3333, 0.5, 0.3773], ["N", 0.5, 0.8333, 0.3773], ["N", 0.5, 0.3333, 0.3773], ["N", 0.6667, 0.6667, 0.3773], ["N", 0.8333, 1.0, 0.3773], ["N", 0.6667, 0.1667, 0.3773], ["N", 0.8333, 0.5, 0.3773], ["N", 0.0, 0.8333, 0.3773], ["N", 1.0, 0.3333, 0.3773], ["H", 0.3333, 1.0, 0.3547], ["H", 0.1667, 0.1667, 0.3547], ["H", 0.3333, 0.5, 0.3547], ["H", 0.5, 0.8333, 0.3547], ["H", 0.6667, 0.6667, 0.3547], ["H", 0.6667, 0.1667, 0.3547], ["H", 0.8333, 0.5, 0.3547], ["H", 0.0, 0.8333, 0.3547], ["H", 1.0, 0.3333, 0.3547], ["Ga", 0.9986, 0.4905, 0.0007], ["Ga", 0.1619, 0.826, 0.9998], ["Ga", 0.0027, 0.0053, 0.0017], ["Ga", 0.1659, 0.3276, 0.9988], ["Ga", 0.3276, 0.6557, 0.9984], ["Ga", 0.3328, 0.158, 0.0007], ["Ga", 0.4927, 0.4949, 0.0008], ["Ga", 0.6635, 0.8372, 0.0024], ["Ga", 0.5013, 0.9992, 0.0017], ["Ga", 0.6677, 0.3342, 0.999], ["Ga", 0.8286, 0.6713, 0.0], ["Ga", 0.8299, 0.1625, 0.9991], ["N", 0.1638, 0.6616, 0.0134], ["N", 0.3289, 0.9909, 0.0145], ["N", 0.172, 0.1666, 0.015], ["N", 0.3283, 0.4942, 0.015], ["N", 0.4911, 0.8263, 0.0145], ["N", 0.4996, 0.3299, 0.0139], ["N", 0.6597, 0.6642, 0.0141], ["N", 0.8349, 0.0011, 0.0152], ["N", 0.6675, 0.1694, 0.0148], ["N", 0.8345, 0.5034, 0.0126], ["N", 0.9998, 0.834, 0.0141], ["N", 0.9989, 0.3246, 0.0147], ["Ga", 0.167, 0.6663, 0.057], ["Ga", 0.3326, 0.9987, 0.0576], ["Ga", 0.168, 0.1678, 0.0577], ["Ga", 0.3322, 0.4992, 0.0575], ["Ga", 0.4978, 0.8316, 0.0575], ["Ga", 0.5002, 0.3329, 0.0573], ["Ga", 0.6655, 0.666, 0.0575], ["Ga", 0.8341, 0.0013, 0.058], ["Ga", 0.6676, 0.1678, 0.0576], ["Ga", 0.8335, 0.5005, 0.0568], ["Ga", 0.0004, 0.8337, 0.0575], ["Ga", 0.0002, 0.3313, 0.0574], ["N", 0.0, 0.5, 0.0717], ["N", 0.1667, 0.8333, 0.0717], ["N", 0.0, 0.0, 0.0717], ["N", 0.1667, 0.3333, 0.0717], ["N", 0.3333, 0.6667, 0.0717], ["N", 0.3333, 0.1667, 0.0717], ["N", 0.5, 0.5, 0.0717], ["N", 0.6667, 0.8333, 0.0717], ["N", 0.5, 0.0, 0.0717], ["N", 0.6667, 0.3333, 0.0717], ["N", 0.8333, 0.6667, 0.0717], ["N", 0.8333, 0.1667, 0.0717], ["Ga", 0.0, 0.5, 0.1151], ["Ga", 0.1667, 0.8333, 0.1151], ["Ga", 0.0, 0.0, 0.1151], ["Ga", 0.1667, 0.3333, 0.1151], ["Ga", 0.3333, 0.6667, 0.1151], ["Ga", 0.3333, 0.1667, 0.1151], ["Ga", 0.5, 0.5, 0.1151], ["Ga", 0.6667, 0.8333, 0.1151], ["Ga", 0.5, 0.0, 0.1151], ["Ga", 0.6667, 0.3333, 0.1151], ["Ga", 0.8333, 0.6667, 0.1151], ["Ga", 0.8333, 0.1667, 0.1151], ["N", 0.1667, 0.6667, 0.1293], ["N", 0.3333, 1.0, 0.1293], ["N", 0.1667, 0.1667, 0.1293], ["N", 0.3333, 0.5, 0.1293], ["N", 0.5, 0.8333, 0.1293], ["N", 0.5, 0.3333, 0.1293], ["N", 0.6667, 0.6667, 0.1293], ["N", 0.8333, 1.0, 0.1293], ["N", 0.6667, 0.1667, 0.1293], ["N", 0.8333, 0.5, 0.1293], ["N", 0.0, 0.8333, 0.1293], ["N", 1.0, 0.3333, 0.1293], ["Ga", 0.1667, 0.6667, 0.1726], ["Ga", 0.3333, 1.0, 0.1726], ["Ga", 0.1667, 0.1667, 0.1726], ["Ga", 0.3333, 0.5, 0.1726], ["Ga", 0.5, 0.8333, 0.1726], ["Ga", 0.5, 0.3333, 0.1726], ["Ga", 0.6667, 0.6667, 0.1726], ["Ga", 0.8333, 1.0, 0.1726], ["Ga", 0.6667, 0.1667, 0.1726], ["Ga", 0.8333, 0.5, 0.1726], ["Ga", 0.0, 0.8333, 0.1726], ["Ga", 1.0, 0.3333, 0.1726], ["N", 0.0, 0.5, 0.1868], ["N", 0.1667, 0.8333, 0.1868], ["N", 0.0, 0.0, 0.1868], ["N", 0.1667, 0.3333, 0.1868], ["N", 0.3333, 0.6667, 0.1868], ["N", 0.3333, 0.1667, 0.1868], ["N", 0.5, 0.5, 0.1868], ["N", 0.6667, 0.8333, 0.1868], ["N", 0.5, 0.0, 0.1868], ["N", 0.6667, 0.3333, 0.1868], ["N", 0.8333, 0.6667, 0.1868], ["N", 0.8333, 0.1667, 0.1868], ["Ga", 0.0, 0.5, 0.2302], ["Ga", 0.1667, 0.8333, 0.2302], ["Ga", 0.0, 0.0, 0.2302], ["Ga", 0.1667, 0.3333, 0.2302], ["Ga", 0.3333, 0.6667, 0.2302], ["Ga", 0.3333, 0.1667, 0.2302], ["Ga", 0.5, 0.5, 0.2302], ["Ga", 0.6667, 0.8333, 0.2302], ["Ga", 0.5, 0.0, 0.2302], ["Ga", 0.6667, 0.3333, 0.2302], ["Ga", 0.8333, 0.6667, 0.2302], ["Ga", 0.8333, 0.1667, 0.2302], ["N", 0.1667, 0.6667, 0.2443], ["N", 0.3333, 1.0, 0.2443], ["N", 0.1667, 0.1667, 0.2443], ["N", 0.3333, 0.5, 0.2443], ["N", 0.5, 0.8333, 0.2443], ["N", 0.5, 0.3333, 0.2443], ["N", 0.6667, 0.6667, 0.2443], ["N", 0.8333, 1.0, 0.2443], ["N", 0.6667, 0.1667, 0.2443], ["N", 0.8333, 0.5, 0.2443], ["N", 0.0, 0.8333, 0.2443], ["N", 1.0, 0.3333, 0.2443], ["H", 0.3333, 1.0, 0.2669], ["H", 0.1667, 0.1667, 0.2669], ["H", 0.3333, 0.5, 0.2669], ["H", 0.5, 0.8333, 0.2669], ["H", 0.6667, 0.6667, 0.2669], ["H", 0.6667, 0.1667, 0.2669], ["H", 0.8333, 0.5, 0.2669], ["H", 0.0, 0.8333, 0.2669], ["H", 1.0, 0.3333, 0.2669], ["O", 0.0901, 0.5309, 0.7548], ["Be", 0.7462, 0.0296, 0.7575], ["O", 0.1416, 0.7926, 0.6603], ["O", 0.8985, 0.3081, 0.7929], ["Be", 0.6603, 0.6554, 0.7566], ["Be", 0.2215, 0.898, 0.7482], ["Ga", 0.7547, 0.489, 0.7367], ["O", 0.3644, 0.9145, 0.7528], ["Be", 0.7717, 0.3226, 0.8561], ["O", 0.6934, 0.3942, 0.6615], ["O", 0.8618, 0.9805, 0.7526], ["O", 0.8265, 0.7374, 0.9614], ["O", 0.7238, 0.5149, 0.9078], ["O", 0.6631, 0.3675, 0.958], ["Be", 0.2631, 0.1118, 0.7828], ["O", 0.3284, 0.5235, 0.7019], ["O", 0.0122, 0.1995, 0.8301], ["Be", 0.9036, 0.87, 0.8429], ["O", 0.6793, 0.2791, 0.7549], ["O", 0.0406, 0.0309, 0.961], ["O", 0.6721, 0.876, 0.9629], ["O", 0.7574, 0.0402, 0.7952], ["Be", 0.199, 0.0144, 0.8453], ["Be", 0.4899, 0.754, 0.85], ["Be", 0.4099, 0.5268, 0.7297], ["Be", 0.6707, 0.1787, 0.7306], ["Be", 0.9604, 0.7716, 0.737], ["Ga", 0.8562, 0.4085, 0.6776], ["Be", 0.9477, 0.2076, 0.8652], ["O", 0.2046, 0.1276, 0.8142], ["O", 0.8043, 0.7005, 0.7415], ["Be", 0.0346, 0.6188, 0.7748], ["O", 0.1257, 0.6263, 0.9163], ["Be", 0.6269, 0.9825, 0.8168], ["Be", 0.3122, 0.4613, 0.9453], ["O", 0.3203, 0.4618, 0.9101], ["Be", 0.8381, 0.8672, 0.7277], ["Ga", 0.0624, 0.373, 0.7723], ["Ga", 0.0052, 0.8625, 0.9457], ["O", 0.2425, 0.9622, 0.708], ["O", 0.6969, 0.563, 0.8238], ["Ga", 0.7915, 0.7016, 0.8985], ["O", 0.3168, 0.686, 0.6589], ["Be", 0.4699, 0.9567, 0.8985], ["Be", 0.2181, 0.2735, 0.7353], ["Be", 0.5999, 0.3835, 0.8308], ["O", 0.072, 0.7386, 0.7468], ["O", 0.8427, 0.3612, 0.9181], ["O", 0.6655, 0.3349, 0.805], ["O", 0.8225, 0.2245, 0.6672], ["O", 0.135, 0.8111, 0.9575], ["O", 0.153, 0.1443, 0.9081], ["O", 0.1962, 0.3126, 0.6626], ["Be", 0.4849, 0.8311, 0.6692], ["O", 0.6014, 0.5081, 0.7738], ["Be", 0.8114, 0.9194, 0.7887], ["Be", 0.7433, 0.0277, 0.8652], ["O", 0.6072, 0.4403, 0.7131], ["O", 0.8851, 0.058, 0.8806], ["O", 0.285, 0.5919, 0.9591], ["Be", 0.2088, 0.3803, 0.886], ["Be", 0.7553, 0.4241, 0.9286], ["O", 0.3521, 0.3933, 0.7479], ["Be", 0.4309, 0.4679, 0.8443], ["O", 0.5446, 0.0881, 0.7109], ["O", 0.9689, 0.1348, 0.699], ["O", 0.9877, 0.8911, 0.7135], ["O", 0.9019, 0.5, 0.7132], ["Be", 0.102, 0.1655, 0.6815], ["Be", 0.8841, 0.3095, 0.9456], ["O", 0.5389, 0.5146, 0.874], ["O", 0.2424, 0.9102, 0.8362], ["Be", 0.1406, 0.0144, 0.7256], ["O", 0.3386, 0.9229, 0.9193], ["O", 0.472, 0.711, 0.8838], ["O", 0.4572, 0.4672, 0.9601], ["O", 0.4182, 0.2208, 0.7744], ["Be", 0.8657, 0.1858, 0.815], ["Be", 0.9466, 0.1299, 0.7338], ["O", 0.5097, 0.6265, 0.8306], ["O", 0.004, 0.4484, 0.9613], ["O", 0.1223, 0.664, 0.8044], ["Be", 0.7172, 0.781, 0.9485], ["O", 0.3332, 0.7451, 0.8396], ["Be", 0.6077, 0.6224, 0.8045], ["Be", 0.5448, 0.7653, 0.7673], ["Be", 0.4907, 0.0811, 0.6793], ["Be", 0.649, 0.6285, 0.8495], ["Be", 0.0073, 0.0185, 0.8884], ["O", 0.8976, 0.4684, 0.8595], ["O", 0.6282, 0.9086, 0.8458], ["Be", 0.4293, 0.8902, 0.7802], ["O", 0.8046, 0.1609, 0.9585], ["O", 0.5184, 0.0134, 0.9616], ["O", 0.8, 0.1549, 0.7297], ["Be", 0.1412, 0.5545, 0.945], ["O", 0.5363, 0.6652, 0.7397], ["O", 0.6025, 0.9565, 0.9121], ["O", 0.5949, 0.9141, 0.7487], ["Be", 0.6498, 0.0022, 0.9465], ["Be", 0.4008, 0.9373, 0.8386], ["Be", 0.3003, 0.1916, 0.8949], ["O", 0.5989, 0.7919, 0.657], ["O", 0.8549, 0.5236, 0.7749], ["Be", 0.4542, 0.3725, 0.7669], ["Be", 0.1535, 0.3381, 0.8297], ["O", 0.4574, 0.8087, 0.704], ["Be", 0.3149, 0.2428, 0.8365], ["O", 0.7838, 0.7554, 0.8609], ["Be", 0.9665, 0.8825, 0.6783], ["O", 0.3972, 0.15, 0.6661], ["O", 0.2126, 0.1698, 0.7092], ["Be", 0.0424, 0.0689, 0.8242], ["O", 0.616, 0.3133, 0.8619], ["Be", 0.1964, 0.7618, 0.8301], ["Ga", 0.2717, 0.6261, 0.8058], ["Be", 0.3203, 0.6599, 0.6964], ["Be", 0.585, 0.8077, 0.7205], ["Be", 0.4556, 0.5713, 0.8939], ["Be", 0.2979, 0.1086, 0.6928], ["O", 0.1955, 0.4377, 0.8034], ["O", 0.0502, 0.9846, 0.8565], ["O", 0.4106, 0.7388, 0.782], ["O", 0.9641, 0.8582, 0.9072], ["Be", 0.3992, 0.0239, 0.9466], ["O", 0.499, 0.9748, 0.6588], ["Be", 0.0659, 0.6004, 0.727], ["Be", 0.4752, 0.9353, 0.7282], ["O", 0.0565, 0.3479, 0.8835], ["Be", 0.587, 0.8132, 0.9043], ["O", 0.916, 0.9298, 0.8119], ["O", 0.1722, 0.0052, 0.7589], ["O", 0.7958, 0.1886, 0.8501], ["Be", 0.5878, 0.4103, 0.8874], ["O", 0.0217, 0.5127, 0.6578], ["Ga", 0.4836, 0.3257, 0.9459], ["O", 0.3649, 0.1421, 0.96], ["Be", 0.5882, 0.4273, 0.6804], ["O", 0.2659, 0.3654, 0.8539], ["O", 0.4564, 0.2846, 0.9069], ["O", 0.4756, 0.0256, 0.8684], ["O", 0.1825, 0.3097, 0.9579], ["O", 0.8331, 0.7608, 0.6618], ["Be", 0.5623, 0.2408, 0.7795], ["O", 0.6726, 0.7605, 0.7845], ["O", 0.1825, 0.6792, 0.7022], ["Ga", 0.9917, 0.4732, 0.8916], ["Be", 0.8484, 0.1583, 0.6956], ["Be", 0.7112, 0.7828, 0.675], ["O", 0.6643, 0.7385, 0.9176], ["O", 0.4516, 0.3613, 0.8255], ["Be", 0.4776, 0.1641, 0.8667], ["Be", 0.7253, 0.504, 0.795], ["O", 0.482, 0.4629, 0.6633], ["O", 0.726, 0.8461, 0.7051], ["Be", 0.2045, 0.785, 0.9267], ["O", 0.4931, 0.9864, 0.808], ["Be", 0.1964, 0.8263, 0.692], ["Be", 0.795, 0.3556, 0.783], ["O", 0.3245, 0.1493, 0.8632], ["Be", 0.1546, 0.6532, 0.667], ["Be", 0.1271, 0.1675, 0.9414], ["O", 0.0586, 0.0215, 0.6617], ["Be", 0.3348, 0.4349, 0.6763], ["O", 0.0803, 0.2455, 0.7498]]}, "definitions": "The barrier for holes is the channel's valence edge less the insulator's, and that for electrons is the insulator's conduction edge less the channel's. By our own rule, the glass's valence edge passes over one filled level for every 20 anions, which in oxides usually puts it 0.2 to 0.7 eV under the highest, and with nitrogen can put it further. Its conduction edge passes over up to as many empty levels that are spread over fewer than ten atoms.", "run_times": ["r²SCAN and HSE06 on the channel's crystal (4 atoms): 11 s on 16 vCPUs (Intel Xeon).", "melt, quench and vibrations of the glass with PET-MAD, 6 runs (156 atoms): 3,368 to 5,011 s each on 4 vCPUs (AMD EPYC).", "r²SCAN relaxation of the glass in the DFT code, 6 runs (156 atoms): 132 to 543 s each on 16 vCPUs (AMD EPYC, Intel Xeon).", "levels of the glass in the DFT code, once with HSE06 and twice with dielectric-dependent PBE0, 6 runs (156 atoms): 239 to 537 s each on 16 vCPUs (AMD EPYC, Intel Xeon).", "melt and quench of the insulator on the channel with PET-MAD, 10 runs (333 atoms): 905 to 2,586 s each on 16 vCPUs (AMD EPYC, Intel Xeon).", "r²SCAN relaxation of the stack in the DFT code, 10 runs (423 atoms): 280 to 641 s each on 16 vCPUs (AMD EPYC, Intel Xeon)."]}